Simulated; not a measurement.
{"formula": "TiS2", "space_group": "R-3m", "property": "band gap", "method": {"name": "HSE06, without phonons or spin–orbit coupling, but for the values that name the coupling", "program": "dft"}, "notes": ["Coordinates of k are in the reciprocal axes of the conventional cell."], "caution": "The crystal's structure or ground state is in some doubt; see the notes after the results.", "values": {"band_gap_eV": 0.65, "gap_type": "indirect", "valence_top_at": "zone-boundary point k = (0, 0, 1.5)", "conduction_bottom_at": "zone-boundary point k = (0, 0.5, 1)", "least_direct_gap_eV": 1.16, "least_direct_gap_at": "zone-boundary point k = (0, 0, 1.5)", "band_gap_with_spin_orbit_eV": 0.61}, "measured": ["Measured on TiS2 (P-3m1): band gap 0.2 eV (approximate, degenerate semiconductor).", "Measured on TiS2 (C6, P-3m1): optical gap 0.7 eV (298 K, Ti1+xS2, x near 0).", "Measured on TiS2 (C6 (CdI2 type), P-3m1): optical gap 0.7 eV (298 K, near-stoichiometric, slightly Ti-rich)."], "structure": {"cell": {"a": 3.41, "c": 18.91}, "sites": [["Ti", "3a", 0, 0, 0], ["S", "6c", 0, 0, 0.4076]], "relaxed_in": "r²SCAN+rVV10", "starting_structure": "a calculated one from the Materials Project"}, "ground_state": {"method": "r²SCAN+rVV10", "program": "dft", "energy_above_hull_meV_per_atom": 27, "band_gap_eV": 0.16, "magnetic_order": "none"}, "notes_on_the_results": {"notes": ["The gap with spin–orbit coupling is HSE06's, less the 0.04 eV that the coupling takes from the gap in r²SCAN on this structure.", "The remaining notes are on the crystal's structure and ground state.", "The crystal's relaxation moved far from the starting structure.", "The crystal lies 27 meV per atom above another structure of this formula, one from the Materials Project in space group P-3m1."], "on_the_method": {"known_error": "In our tests on 27 semiconductors to which it gave under 1 eV, HSE06 missed the measured gap by 0.2 eV on average."}}, "run_times": {"this_property": ["HSE06 single point with band energies (3 atoms, 256 k-points, bands at 1 k-point): 12 s on 16 vCPUs (AMD EPYC).", "HSE06 single point (3 atoms, 256 k-points): 9 s on 16 vCPUs (AMD EPYC).", "r²SCAN single point, 2 runs (3 atoms): 2 s (196 k-points) and 5 s (722 k-points) on 4 vCPUs (Intel Xeon).", "r²SCAN single point with band energies, 2 runs (3 atoms, 432 k-points): 3 s (bands at 8 k-points) and 8 s (bands at 214 k-points) on 4 vCPUs (Intel Xeon).", "r²SCAN+SOC single point with band energies (3 atoms, 256 k-points, with a search for the band edges): 23 s on 4 vCPUs (Intel Xeon).", "Together these used 8.3 vCPU-minutes.", "Of these, the runs added for a study of the band edges with spin–orbit coupling used 2.7 vCPU-minutes."]}}